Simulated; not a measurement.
{"formula": "Mn3(P2O7)2", "space_group": "P1", "property": "effective masses", "method": {"name": "r²SCAN+U without spin–orbit coupling or phonons, as the bare bands' conductivity masses, averaged over each edge's carriers at 300 K", "program": "The DFT code and BoltzTraP2 26.3.1"}, "notes": ["A carrier's mass is the harmonic mean over directions.", "The distance to the next band is the least at one k-point, among the states within 0.1 eV of the edge.", "A density-of-states mass is that of one band with both spins which would hold as many carriers.", "The moments are held in their order, which a real crystal may have lost at 300 K. Another order, even of nearly the same energy, can halve or double a heavy mass.", "Values are capped at 50 mₑ. A heavier mass is only rough, and the interpolation's noise can make it far too light.", "These masses can depend strongly on the U, and with the same U two codes differed by a quarter in one of our tests. Real carriers in such a crystal may hop as small polarons, which are left out.", "Coordinates of k are in the reciprocal axes of the conventional cell.", "The remaining notes are on the crystal's structure and ground state.", "In our tests on oxides, the gap in r²SCAN with a U missed measured ones by 0.5 eV on average, and was about as often too wide as too narrow.", "r²SCAN+U can choose the wrong magnetic order, or give one to a crystal that really has none.", "With a U, an order of the d orbitals can distort a crystal far more than it really does."], "caution": "Some of these results are doubtful; see the notes after them.", "values": {"electron_mass_mₑ": 11, "electron_masses_by_direction_mₑ": {"along b": 3.9, "at 18° from c": "over 50", "at 10° from the normal to the bc plane": "over 50"}, "electron_density_of_states_mass_mₑ": 6.6, "effective_density_of_conduction_states_at_300_K_per_cm3": 4.2e+20, "conduction_bottom_at": "zone-boundary point k = (0.5, 0.5, 0.5)", "distance_to_the_next_conduction_band_of_its_spin_eV": 0.18, "distance_to_the_conduction_bottom_of_the_other_spin_eV": 2.48, "hole_mass_mₑ": 8.4, "hole_masses_by_direction_mₑ": {"at 7° from the normal to the ac plane": 4.1, "at 4° from c": 9.5, "normal to the bc plane": "over 50"}, "hole_density_of_states_mass_mₑ": 7.9, "effective_density_of_valence_states_at_300_K_per_cm3": 5.5e+20, "valence_top_at": "near k = (−0.46, 0.35, 0.27)", "distance_to_the_next_valence_band_of_its_spin_eV": 0.0, "distance_to_the_valence_top_of_the_other_spin_eV": 1.31}, "structure": {"cell": {"a": 6.952, "b": 8.376, "c": 10.713, "alpha": 73.92, "beta": 80.55, "gamma": 93.67}, "sites": [["Mn", "1a", 0, 0, 0], ["Mn", "1a", 0.0279, 0.9086, 0.4363], ["Mn", "1a", 0.0575, 0.5211, 0.467], ["Mn", "1a", 0.0637, 0.419, 0.9186], ["Mn", "1a", 0.4546, 0.4482, 0.2683], ["Mn", "1a", 0.6235, 0.9776, 0.6415], ["P", "1a", 0.159, 0.6582, 0.1034], ["P", "1a", 0.1788, 0.1947, 0.172], ["P", "1a", 0.2647, 0.189, 0.557], ["P", "1a", 0.2735, 0.6966, 0.6504], ["P", "1a", 0.8049, 0.7195, 0.2595], ["P", "1a", 0.822, 0.2457, 0.3538], ["P", "1a", 0.9064, 0.2403, 0.7321], ["P", "1a", 0.9143, 0.7606, 0.8016], ["O", "1a", 0.1097, 0.1705, 0.6892], ["O", "1a", 0.1415, 0.8015, 0.7292], ["O", "1a", 0.1627, 0.2184, 0.0247], ["O", "1a", 0.1716, 0.0143, 0.2432], ["O", "1a", 0.1804, 0.6988, 0.5255], ["O", "1a", 0.1852, 0.5531, 0.0083], ["O", "1a", 0.192, 0.0781, 0.4834], ["O", "1a", 0.2112, 0.8415, 0.0372], ["O", "1a", 0.2598, 0.594, 0.2236], ["O", "1a", 0.2673, 0.523, 0.7397], ["O", "1a", 0.2843, 0.3754, 0.4744], ["O", "1a", 0.3505, 0.3081, 0.1799], ["O", "1a", 0.4532, 0.145, 0.6049], ["O", "1a", 0.469, 0.8053, 0.6042], ["O", "1a", 0.6044, 0.6191, 0.306], ["O", "1a", 0.6346, 0.2915, 0.3063], ["O", "1a", 0.7408, 0.1183, 0.7278], ["O", "1a", 0.797, 0.0643, 0.441], ["O", "1a", 0.8045, 0.8169, 0.6854], ["O", "1a", 0.8079, 0.8975, 0.1804], ["O", "1a", 0.8777, 0.5712, 0.8644], ["O", "1a", 0.8816, 0.8574, 0.8991], ["O", "1a", 0.9008, 0.3641, 0.4214], ["O", "1a", 0.9113, 0.4178, 0.6516], ["O", "1a", 0.9111, 0.707, 0.3793], ["O", "1a", 0.9154, 0.2325, 0.8776], ["O", "1a", 0.9281, 0.6216, 0.1697], ["O", "1a", 0.9773, 0.2628, 0.2227]], "relaxed_in": "r²SCAN+U (U = 1.7 eV on Mn)", "starting_structure": "a calculated one from the Materials Project"}, "ground_state": {"method": "r²SCAN+U", "program": "dft", "energy_above_hull_meV_per_atom": 51, "magnetic_order": "ferromagnetic"}, "notes_on_the_results": {"notes": ["Electrons, whose edge lies at the zone-boundary point k = (0.5, 0.5, 0.5): 3.86 mₑ along b, 76 at 18° from c and 270 at 10° from the normal to the bc plane, with a harmonic mean of 10.9. Their density-of-states mass, that of one band with both spins which would hold as many carriers as all their valleys do, is 6.56 mₑ. At the edge's own wavevector, the next band of its spin lies 0.23 eV higher. Among the states within 0.1 eV of the edge, that vertical distance falls to about 0.18 eV. The other spin's edge lies about 2.48 eV higher.", "Holes, whose edge lies at a point near k = (−0.46, 0.35, 0.27): 4.06 mₑ at 7° from the normal to the ac plane, 9.52 at 4° from c and 200 normal to the bc plane, with a harmonic mean of 8.42. Their density-of-states mass, that of one band with both spins which would hold as many carriers as all their valleys do, is 7.88 mₑ. At the edge's own wavevector, the next band of its spin lies 0.11 eV lower. Among the states within 0.1 eV of the edge, that vertical distance falls to zero. The other spin's edge lies about 1.31 eV lower.", "HSE06 puts the valence top at zone-boundary point k = (0.5, −0.5, 0), so the holes' masses may differ from these.", "The gap of these bands, 0.51 eV, is well under HSE06's, 1.46, but HSE06 can overstate the gaps of such compounds, so either may be the nearer.", "The real crystal may be a metal, without these band edges.", "The remaining notes are on the crystal's structure and ground state.", "The crystal's relaxation began in space group P1 with 21 atoms in the primitive cell, and didn't keep that symmetry.", "Another structure of this formula, one from the Materials Project in space group P2_1/c, lies 27 meV per atom below the crystal."], "on_the_method": {"known_error": "We have no test on magnets or on bands as narrow as its electrons' and holes', whose masses depend strongly on the functional and the U, and whose real carriers often hop as small polarons."}}, "run_times": {"this_property": ["r²SCAN+U single point with band energies, 6 runs (42 atoms, 72 k-points, spin-polarised): from 1.7 min (bands at 2 k-points) to 7.2 min (bands at 273 k-points) on 16 vCPUs, summing to 31 min.", "BoltzTraP2, band interpolation and Boltzmann transport (42 atoms, 5 bands, 599 irreducible k-points): 6 s on 4 vCPUs (AMD EPYC).", "Together these used 8.4 vCPU-hours."]}}